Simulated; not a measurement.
{"title": "Selective deposition: binding and first reactions of Si(nPr)Cl₃ [trichloro(propyl)silane] on bare Mo(110)", "notation": "A star marks what is bound to the surface. nPr is propyl.", "series": [{"series": "Selective deposition: Si(nPr)Cl₃ [trichloro(propyl)silane] on each surface", "what_changes": "the surface"}, {"series": "Selective deposition: each inhibitor on bare Mo(110)", "what_changes": "the inhibitor"}], "method": {"slab": "The slab was cut from the bulk crystal, with 4 atomic layers. The lowest 2 are held at the bulk's places. For this record DFT relaxed all but the 32 held atoms of the slab's 64 (Mo₆₄), in a periodic cell of 10.89 by 10.89 Å at 109° (1.12 nm²) that is 27.5 Å high.", "dft": "Plane-wave PAW DFT, with a cutoff of 510 eV (around which the plane waves fade out), a 3×3 mesh of k-points centred on Γ, Gaussian smearing of 0.2 eV and a dipole correction. Each gas is one molecule in a box, at the same cutoff. Structures were converged on r²SCAN+rVV10's own forces, to 0.03 eV/Å unless a doubt says otherwise, by our optimiser, in which a learned potential only chooses the next point. Each energy is then a single point with a search for lower electronic states, magnetic ones included. The values in optB88-vdW, rev-vdW-DF2 and RPBE are such single points on r²SCAN+rVV10's structures, and not those methods' own minima or saddles. RPBE has no dispersion term, so can put a state that dispersion binds, as it does a large adsorbed molecule, far too high.", "search_for_poses": "Poses of the whole molecule were proposed by the learned potential PET-MAD-S 1.6.0 and another learned potential, from 240 starts and by brief heating. DFT relaxed 7 of the lowest. The bound state is the lowest that stayed whole, of those and of the reactions' own starts, and a lower one may exist.", "search_for_reactions": "The sorts of reaction were chosen by rule, from the molecule's groups and the face's sites. Each was searched with the potential PET-MAD (PET-MAD-S 1.6, learned from r²SCAN without spin), with D3(BJ) added, from many docked starts at a few sites of each kind and from the lowest poses, by climbing from half-made bonds and by driving them. DFT followed the likeliest paths of the likeliest sorts, going by their tops and by how firmly their products are held. A product is its own path's, and a lower one may lie at another site. No barrier was searched for between the gas, the bound state and a path's own start. A lower path, or another reaction altogether, may exist.", "warnings": "The optimiser's points go through the program's interface for dynamics, which can warn of a trajectory's energy whenever the search jumps to an unrelated structure. A real change of electronic state at a given structure shows against its single point, and is then listed as a doubt.", "states": "All of these are r²SCAN+rVV10's, unless a key names another method. An atom's number is its place in the cell, and a bonded neighbour is any atom within about 1.3 times the sum of the covalent radii, which at a saddle can be a mere contact. Energies count from the surface before the step, with any arriving gas far away. An imaginary wavenumber is from DFT's curvature along a direction that the optimiser's model gave, so its size is a lower limit. Where a molecule has no bound empty level, its LUMO is a state of its box. A d band's centre is taken from 10 eV below the Fermi level to 5 eV above. The dipole is the whole cell's, and is positive where its positive end is on top. Positions are those of the molecule and the atoms that hold it, with the vacuum along +z."}, "known_errors": ["This method's transition states missed our check against measurements: r²SCAN+rVV10 put 18 of 19, mostly of small molecules on silicon and metals, lower against the gas than experiments do, and was off by 0.38 eV on average (76% of their mean size, or 3.7 decades in a rate at 250 °C), and rev-vdW-DF2 by 0.30 eV (59%). A second check judged r²SCAN+rVV10's mean errors by pass marks that we fixed beforehand. Its measurements are mostly of small molecules, and its desorptions mostly of weakly bound ones, near 200 K. The 55 free-energy barriers to desorption from metals were 22% off, mostly too high, which passes, but is no better than guessing one value for all (rev-vdW-DF2 was 30% off, mostly too low, and misses). Without Au and Ag r²SCAN+rVV10's error is 32%, which would miss. The 31 on bare oxides and graphite were 18% off, which passes (rev-vdW-DF2 was 29% off, and misses). The 20 prefactors of desorption were 1.5 decades off, mostly too high, which only just passes, but is no better than guessing one value for all. The 16 free-energy barriers to a first reaction on metals were 26% off, mostly too low, which misses (rev-vdW-DF2 was 26% off, mostly too low, and misses). The 14 free-energy barriers to a layer's decomposition on metals were 51% off, mostly too high, which misses, and is no better than guessing one value for all (rev-vdW-DF2 was 50% off, and misses). The worst was four times too high, in a perfect layer that left its fragments no free site, and 3 more layers gave no value. The 10 chances that a precursor reacts at a collision were 4.2 decades off, too high in 8, which misses, and is no better than guessing one value for all (rev-vdW-DF2 was 4.0 decades off, too high in 8, and misses). About half of those references are our estimates from the dose that saturates a face, whereas the calculation is for its best site. The 12 chances that H₂ or CH₄ reacts at a collision with a metal were 1.6 decades off, too high in 12, which passes (rev-vdW-DF2 was 1.0 decades off, too high in 10, and passes). The 43 full layers' densities were 27% off, which misses. On metals the outcome was right for 42 of 43 molecules that react on heating, and 18 of 27 that leave whole, which misses. Another 5 of its slowest cases hadn't ended. No rate was checked for a precursor of Mo, Ru or Hf, on a native oxide, or for any precursor on a layer.", "In r²SCAN+rVV10, 39 bound states moved by 0.02 eV on average (1% of the binding), and by 0.2 eV at most. The tops of 34 fastest reactions moved by 0.11 eV (11% of the barrier): four were lower by 0.1 to 0.5 eV, and three were higher, the worst by 0.8 and 1.2 eV. Once a slower reaction's top fell by 0.5 eV, which made it the fastest. Both searches share their potentials and their rules for sites, so they can miss the same path.", "Outside the rates, energies are electronic ones, extrapolated to no smearing, with no zero-point, thermal or entropy terms and no spin–orbit coupling. They hold for this slab and coverage, and the slab's size wasn't varied for this case.", "The face is one ideal slab, without steps, defects or impurities other than any that its description names, and it carries one such molecule in each cell.", "These are calculated steps on ideal slabs, and no forecast of whether or where a film grows, even where the methods agree. A rule that we built on such steps called 22 of 50 published cases of selective deposition rightly (44%), where always saying “no selectivity” gets 25."], "binding": {"value": {"quantity": "adsorption energy, which is negative where it binds. With its sign turned it's the barrier to desorption, if none lies in the way of adsorption", "eV": {"r²SCAN+rVV10": -1.02, "optB88-vdW": -0.97, "rev-vdW-DF2": -0.88, "RPBE": 0.46}, "agreement": "The slab's 3 methods with dispersion agree on the sign, and span 0.14 eV, or 14% of r²SCAN+rVV10's value. RPBE, without dispersion, has the opposite sign to r²SCAN+rVV10."}, "relaxed_poses_above_the_lowest_in_r²SCAN+rVV10_eV": "0.00 (it reacted), 0.13 (it reacted), 4.77, 4.77, 4.87, 4.88, 4.92. These are the relaxations' own energies, before any search for a lower magnetic state.", "held_by": "2 bonds between its Cl and the face's Mo", "shortest_distances_Å": {"its Cl to the face's Mo": 2.7}, "states": {"the surface alone": {"bonded_neighbours_Å": {"Mo49": "10 Mo at 2.65 to 3.15", "Mo64": "10 Mo at 2.65 to 3.15"}, "bader_charges_e": {"Mo49": -0.07, "Mo64": -0.07}, "work_function_eV": 4.74, "d_band_centres_from_the_fermi_level_eV": {"Mo49": -0.34, "Mo64": -0.34}, "dipole_e_Å": 0.08}, "the free molecule": {"bonded_neighbours_Å": {"Cl76": "Si65 2.04", "Cl77": "Si65 2.04"}, "bader_charges_e": {"Cl76": -0.78, "Cl77": -0.78}, "homo_lumo_gap_eV": {"r²SCAN+rVV10": 7.27}}, "the bound molecule": {"bonded_neighbours_Å": {"Mo49": "10 Mo at 2.70 to 3.16, Cl76 2.73", "Mo64": "10 Mo at 2.70 to 3.16, Cl77 2.70", "Cl76": "Si65 2.08, Mo49 2.73", "Cl77": "Si65 2.08, Mo64 2.70"}, "bader_charges_e": {"Mo49": 0.05, "Mo64": 0.06, "Cl76": -0.8, "Cl77": -0.8, "sum over the atoms from the gas": -0.15}, "work_function_eV": 3.87, "dipole_e_Å": 0.61}}, "vibrations": {"method": "r²SCAN+rVV10, harmonic, with imaginary wavenumbers written as negative", "moving_atoms": "C3H7Cl3Si", "zero_point_energy_less_the_reactants_eV": -0.02, "wavenumbers_per_cm": [3096, 3059, 3031, 3016, 2979, 2968, 2873, 1484, 1471, 1463, 1396, 1394, 1354, 1322, 1216, 1205, 1070, 1039, 996, 905, 795, 757, 673, 552, 519, 447, 318, 274, 257, 226, 201, 182, 166, 108, 97, 81, 77, 73, 50, 39, 30, 21]}, "positions_Å": "Mo49 3.64 5.14 12.66; Mo64 1.82 2.56 12.66; Si65 3.19 3.45 16.24; C66 5.44 -0.09 16.46; C67 4.22 0.82 16.45; C68 4.60 2.27 16.15; H69 6.15 0.20 17.24; H70 5.96 -0.04 15.50; H71 5.15 -1.13 16.63; H72 3.51 0.48 15.69; H73 3.69 0.76 17.41; H74 5.07 2.34 15.15; H75 5.36 2.64 16.85; Cl76 3.62 5.30 15.38; Cl77 1.48 2.70 15.34; Cl78 2.67 3.83 18.17"}, "reactions": [{"sort": "scission of its Si–Cl bond", "equation": "Si(nPr)Cl₃ → SiC₃H₇* + Cl* + Cl* + Cl*, in which further bonds part too", "reacting_bonds": {"where_the_path's_search_began": "over one Mo atom", "bonds_to_break": ["Si65–Cl77"], "pairs_that_the_search_drew_together": ["Si65–Mo64", "Cl77–Mo64"]}, "outcome": "No barrier was found along this path. DFT followed it downhill to the reacted state. It starts 1.02 eV below the reactants apart, with the gas's nearest atom 2.7 Å from one of the surface's. That took a rough scan of the bonds' lengths out of a shallow minimum, which rose by no more than 0.05 eV. The product has a lower form, which a learned potential found and DFT relaxed, and the way to it wasn't calculated. The reaction energy is that form's.", "doubts": ["Some of these results are doubtful; see the notes after them."], "values": [{"quantity": "reaction energy with all the products on the surface, from the reactants apart", "eV": {"r²SCAN+rVV10": -5.92, "optB88-vdW": -5.31, "rev-vdW-DF2": -5.42, "RPBE": -3.66}, "agreement": "The slab's 3 methods with dispersion agree on the sign, and span 0.61 eV, or 10% of r²SCAN+rVV10's value. RPBE, without dispersion, has the same sign as r²SCAN+rVV10."}], "states": [{"state": "the path's start", "is": "a minimum", "energy_eV": -1.02, "lengths_Å": {"Si65–Cl77": 2.08, "Si65–Mo64": 3.95, "Cl77–Mo64": 2.71}, "bonded_neighbours_Å": {"Mo64": "10 Mo at 2.70 to 3.16, Cl77 2.71", "Si65": "C68 1.84, Cl78 2.04, Cl76 2.08, Cl77 2.08", "Cl77": "Si65 2.08, Mo64 2.71"}, "bader_charges_e": {"Mo64": 0.06, "Si65": 2.92, "Cl77": -0.8, "sum over the atoms from the gas": -0.15}, "work_function_eV": 3.87, "dipole_e_Å": 0.61, "other_bonds_since_the_reactants": "Mo49–Cl76 formed"}, {"state": "the path's end", "is": "a minimum", "energy_eV": -5.7, "lengths_Å": {"Si65–Cl77": 3.44, "Si65–Mo64": 2.43, "Cl77–Mo64": 2.59}, "bonded_neighbours_Å": {"Mo64": "Si65 2.43, Cl77 2.59, 10 Mo at 2.70 to 3.31", "Si65": "C68 1.89, Mo64 2.43, Mo49 2.44, Mo52 2.76, Mo61 2.78", "Cl77": "Mo60 2.49, Mo59 2.50, Mo64 2.59"}, "bader_charges_e": {"Mo64": 0.14, "Si65": 0.5, "Cl77": -0.64, "sum over the atoms from the gas": -2.07}, "work_function_eV": 4.15, "dipole_e_Å": 0.41, "other_bonds_since_the_reactants": "Mo49–Si65, Mo49–Cl76, Mo52–Si65, Mo53–Cl76, Mo54–Cl76, Mo57–Cl78, Mo59–Cl77, Mo60–Cl77 and 3 more formed, and Si65–Cl76 and Si65–Cl78 parted"}, {"state": "the settled product", "bonded_neighbours_Å": {"Mo64": "Si65 2.43, 10 Mo at 2.63 to 3.28", "Si65": "C68 1.89, Mo64 2.43, Mo49 2.48, Mo61 2.71, Mo52 2.82", "Cl77": "Mo59 2.51, Mo55 2.56, Mo60 2.59"}, "bader_charges_e": {"Mo64": 0.01, "Si65": 0.43, "Cl77": -0.65}, "work_function_eV": 4.23, "dipole_e_Å": 0.37}], "positions_Å": {"the settled product": "Mo49 3.66 5.21 12.67; Mo52 4.50 2.57 12.66; Mo53 6.45 5.10 12.63; Mo54 5.41 7.71 12.59; Mo55 -2.76 -0.01 12.63; Mo57 -1.80 5.11 12.62; Mo59 0.06 -0.03 12.61; Mo60 -0.96 2.58 12.59; Mo61 1.00 5.09 12.74; Mo62 0.01 7.70 12.62; Mo64 1.79 2.52 12.55; Si65 2.66 3.78 14.43; C66 4.50 3.02 18.17; C67 4.26 3.04 16.66; C68 2.96 3.76 16.29; H69 3.69 2.50 18.68; H70 4.56 4.03 18.56; H71 5.44 2.51 18.41; H72 5.10 3.52 16.16; H73 4.23 2.01 16.28; H74 2.98 4.80 16.65; H75 2.10 3.27 16.77; Cl76 5.21 6.11 14.53; Cl77 -1.28 0.88 14.52; Cl78 -0.47 6.11 14.55"}, "notes_on_the_results": {"doubts": ["By the path's end, Mo49–Si65, Mo49–Cl76, Mo52–Si65, Mo53–Cl76, Mo54–Cl76, Mo57–Cl78, Mo61–Si65, Mo61–Cl78 and 1 more formed, and Si65–Cl76 and Si65–Cl78 parted too. The energies include that."]}}], "other_sorts_that_were_searched": [{"sort": "scission of one of its C–H bonds", "equation": "Si(nPr)Cl₃ → C₃H₆Cl₃Si* + H*, by C–H scission", "outcome": "The potential ranked it behind those above, so DFT didn't follow it."}], "rates": {"about": "Rates are by transition-state theory, from each named method's energies on r²SCAN+rVV10's structures, with a value for each temperature. The spread is the range of the methods' logarithms. rev-vdW-DF2 and optB88-vdW are close kin, so their agreement shows little. Gases are ideal, with their translation, rigid rotation, symmetry number and spin. Calculated vibrations are r²SCAN+rVV10's harmonic ones, of the whole molecule and of the surface's light atoms that it engages. A small imaginary one counts as real, and any under 50 cm⁻¹ is raised to that. Every site is taken to cover 0.2 nm², to match the calculated one, to ignore its neighbours and to trap each molecule that strikes it while it's empty. Desorption follows from that by detailed balance. “At once” marks a constant over kT/h, about 10¹³ s⁻¹, where this theory fails and no spread is given. A reaction's rate is how fast an unreacted site is converted for good, if that were its only reaction. A product can fall back until its by-product leaves, or until a further step uses it up, which is assumed to take a second. Only the time that a site spends unreacted is counted, so a rate can exceed that step's. A reaction with no barrier, whose product lies below the bound molecule, is taken straight from the gas, with no wait as that molecule, so its rate is an upper limit. The rate includes the wait for a molecule, so it can't exceed the collisions, and methods that all reach that limit may still differ on the barrier. Tunnelling, other conformers and a weakly bound molecule's free gliding are left out, so the spread isn't the whole error. These are single steps on an ideal face, and not rates of growth.", "celsius": [150, 250, 350, 450], "gas_pressure_Pa": 10, "log10_collisions_with_a_site_per_second": [4.3, 4.2, 4.2, 4.2], "the_whole_molecule": {"vibrations": "calculated", "entropy_of_adsorption_J_per_mol_K_at_250_C_and_1_bar": -183, "desorption": {"log10_prefactor_per_second_at_250_C": 17.6, "arrhenius_activation_energy_eV_at_250_C": {"r²SCAN+rVV10": 0.94, "rev-vdW-DF2": 0.8, "optB88-vdW": 0.9}, "log10_rate_constant_per_second": {"r²SCAN+rVV10": [6.3, 8.5, 9.9, 10.9], "rev-vdW-DF2": [8.0, 9.8, 11.1, 11.9], "optB88-vdW": [6.9, 8.9, 10.3, 11.3], "spread": [1.7, 1.3, 1.2, 1.0]}}, "log10_share_of_sites_taken_if_it_did_not_react": {"r²SCAN+rVV10": [-2.0, -4.2, -5.7, -6.8], "rev-vdW-DF2": [-3.7, -5.6, -6.9, -7.8], "optB88-vdW": [-2.6, -4.7, -6.1, -7.1], "spread": [1.7, 1.4, 1.2, 1.0]}}, "reactions": [{"equation": "Si(nPr)Cl₃ → SiC₃H₇* + Cl* + Cl* + Cl*, in which further bonds part too", "note": "No barrier was found on the path to its product, so its rate is an upper limit.", "vibrations": "calculated", "log10_chance_that_a_colliding_molecule_reacts_before_it_leaves": {"r²SCAN+rVV10": [0.0, 0.0, 0.0, 0.0], "rev-vdW-DF2": [0.0, 0.0, 0.0, 0.0], "optB88-vdW": [0.0, 0.0, 0.0, 0.0], "spread": [0.0, 0.0, 0.0, 0.0]}, "log10_rate_per_site_per_second": {"r²SCAN+rVV10": [4.3, 4.2, 4.2, 4.2], "rev-vdW-DF2": [4.3, 4.2, 4.2, 4.2], "optB88-vdW": [4.3, 4.2, 4.2, 4.2], "spread": [0.0, 0.0, 0.0, 0.0]}}]}, "run_times": ["placing of the adsorbate's starts, by geometry alone: 4 s on 4 vCPUs (AMD EPYC).", "relaxations with a learned potential, and not DFT, 2 runs (78 atoms): 2 to 29 s each on one shared H100.", "anneals by molecular dynamics, and relaxations with a learned potential, and not DFT, 2 runs (78 atoms): 55 to 58 s each on one shared H100.", "search for poses with the learned potential PET-MAD-S 1.6.0 and D3 (78 atoms): 429 s on 16 vCPUs (Intel Xeon).", "r²SCAN+rVV10 relaxation, with the learned potential PET-MAD choosing the steps, 9 runs (64 to 78 atoms): 118 to 900 s each on 16 vCPUs (AMD EPYC).", "r²SCAN+rVV10 single point, with a search for lower electronic states, 5 runs (64 to 78 atoms): 643 to 1,036 s each on 16 vCPUs (AMD EPYC).", "r²SCAN+rVV10 relaxation of a molecule in the DFT code, with the learned potential PET-MAD choosing the steps (14 atoms): 34 s on 8 vCPUs (AMD EPYC).", "r²SCAN+rVV10 single point of a molecule in the DFT code, with a search for lower electronic states (14 atoms): 37 s on 8 vCPUs (AMD EPYC).", "search for the step's paths with the learned potential PET-MAD and D3(BJ), 2 runs (78 atoms): 1,997 to 2,000 s each on 16 vCPUs (AMD EPYC, Intel Xeon).", "r²SCAN+rVV10 search for saddles and their ends in the DFT code, with the learned potential PET-MAD choosing the steps (78 atoms): 10,924 s on 16 vCPUs (AMD EPYC).", "rev-vdW-DF2 single point, with a search for lower electronic states, 3 runs (64 to 78 atoms): 342 to 520 s each on 16 vCPUs (AMD EPYC).", "optB88-vdW single point, with a search for lower electronic states, 3 runs (64 to 78 atoms): 237 to 910 s each on 16 vCPUs (AMD EPYC, Intel Xeon).", "RPBE single point, with a search for lower electronic states, 3 runs (64 to 78 atoms): 231 to 512 s each on 16 vCPUs (AMD EPYC).", "rev-vdW-DF2 single point of a molecule in the DFT code, with a search for lower electronic states (14 atoms): 22 s on 8 vCPUs (AMD EPYC).", "optB88-vdW single point of a molecule in the DFT code, with a search for lower electronic states (14 atoms): 38 s on 8 vCPUs (AMD EPYC).", "RPBE single point of a molecule in the DFT code, with a search for lower electronic states (14 atoms): 14 s on 8 vCPUs (AMD EPYC).", "rev-vdW-DF2 single points on 2 structures in the DFT code, with a search for lower electronic states (78 atoms): 938 s on 16 vCPUs (AMD EPYC).", "optB88-vdW single points on 2 structures in the DFT code, with a search for lower electronic states (78 atoms): 887 s on 16 vCPUs (AMD EPYC).", "RPBE single points on 2 structures in the DFT code, with a search for lower electronic states (78 atoms): 969 s on 16 vCPUs (AMD EPYC).", "r²SCAN+rVV10 force constants by finite differences in the DFT code, 2 runs (78 atoms): 4,515 to 6,376 s each on 16 vCPUs (AMD EPYC).", "r²SCAN+rVV10 force constants by finite differences in the DFT code (14 atoms): 553 s on 8 vCPUs (AMD EPYC)."]}